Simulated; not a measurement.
{"formula": "Tl2Sn(BO3)2", "space_group": "R-3m", "property": "band gap", "method": {"name": "HSE06, without phonons or spin–orbit coupling, but for the values that name the coupling", "program": "dft", "known_error": "In our tests on crystals other than halides to which it gave 4 to 6 eV, HSE06 missed 14 measured band gaps by 0.4 eV on average, nearly always too narrow, and 28 edges of absorption by as much, either way."}, "notes": ["HSE06's band edges were sought on its k-mesh, at points where the ground state's bands lie at or near their edges, and where its own levels pointed to a narrower gap. So a place that symmetry doesn't fix is usually taken from those bands, and is only rough.", "The change that spin–orbit coupling makes to the gap is from HSE06 made self-consistent with it.", "Coordinates of k are in the reciprocal axes of the conventional cell."], "caution": "The crystal's structure or ground state is in some doubt; see the notes after the results.", "structure": {"cell": {"a": 5.202, "c": 19.374}, "sites": [["Tl", "6c", 0, 0, 0.2101], ["Sn", "3a", 0, 0, 0], ["B", "6c", 0, 0, 0.3928], ["O", "18h", 0.1524, 0.8476, 0.6035]], "relaxed_in": "r²SCAN+rVV10", "starting_structure": "a calculated one from the Alexandria database"}, "values": {"band_gap_eV": 4.66, "gap_type": "indirect", "valence_top_at": "near k = (0.2, 0.4, 1)", "conduction_bottom_at": "Γ", "least_direct_gap_eV": 4.76, "least_direct_gap_at": "Γ", "band_gap_with_spin_orbit_eV": 4.65, "least_direct_gap_with_spin_orbit_eV": 4.76}, "ground_state": {"method": "r²SCAN+rVV10", "program": "dft", "energy_above_hull_meV_per_atom": 37, "band_gap_eV": 3.6, "band_gap_with_spin_orbit_eV": 3.61, "magnetic_order": "none"}, "notes_on_the_results": {"notes": ["The remaining notes are on the crystal's structure and ground state.", "The crystal's strongest bonds, judged by their lengths, formed layers before its relaxation, and now form a three-dimensional network."]}, "run_times": {"this_property": ["HSE06 single point with band energies (11 atoms, 36 k-points, bands at 3 k-points): 13 s on 16 vCPUs (Intel Xeon).", "HSE06 single point (11 atoms, 25 k-points): 7 s on 16 vCPUs (Intel Xeon).", "HSE06+SOC single point (11 atoms, 25 k-points): 9 s on 16 vCPUs (AMD EPYC).", "Together these used 7.7 vCPU-minutes."]}}